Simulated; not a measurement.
{"formula": "NaVSi2O6", "space_group": "C2/c", "property": "the elastic constants, and the bulk, shear and Young's moduli", "method": {"name": "small strains, starting from the crystal as relaxed in vdW-DF-cx", "program": "VASP 6.6.1", "run_in": "vdW-DF-cx", "as_run": ["VASP strained the relaxed crystal, in vdW-DF-cx."], "in_general": "The cell is strained slightly along each independent direction, its atoms are relaxed, and the elastic constants are read from the stresses, in the ground state's own method and magnetic order. The moduli are Hill's means for a dense polycrystal at 0 K. They say how a perfect crystal gives at first, and nothing of when it yields or breaks. Our DFT code, VASP or ABINIT gives the forces and stresses, and our own scripts fit the constants to them. Outside our DFT code they also relax the atoms, and they correct VASP's stress for its cutoff.", "caveats": ["The ground state's runs didn't search the filling of the open d or f shell, so a state of lower energy, perhaps with a gap, may have been missed."]}, "notes": ["VASP strained the relaxed crystal, in vdW-DF-cx."], "caution": "Some of these results are doubtful; see the notes after them.", "values": {"bulk_modulus_in_GPa": null, "shear_modulus_in_GPa": null, "Young's_modulus_in_GPa": null}, "structure": {"cell": {"a": 9.724, "b": 8.723, "c": 5.252, "beta": 106.47}, "sites": [["Na", "4e", 0, 0.195, 0.25], ["V", "4e", 0, 0.59, 0.25], ["Si", "8f", 0.2081, 0.0934, 0.7691], ["O", "8f", 0.1157, 0.417, 0.1389], ["O", "8f", 0.1392, 0.2609, 0.6925], ["O", "8f", 0.1463, 0.0143, 1.0001]], "relaxed_in": "vdW-DF-cx", "starting_structure": "a measured one from the Crystallography Open Database"}, "notes_on_the_results": {"notes": ["Stiffness: no reliable result. A strained cell lies 1.3 meV per atom lower than it would if its stress were linear in the strain, so the stresses give no reliable elastic constants. That can happen where a strain lets an open shell's orbitals or spins settle into another state, or where the crystal is near an instability.", "A linear fit to the stresses all the same gives, in GPa, C₁₁ = 218, C₁₂ = 87.6, C₁₃ = 56.9, C₂₂ = 187, C₂₃ = 56.1, C₃₃ = 237, C₄₄ = 35.6, C₅₅ = 50.4, C₆₆ = 73.3, C₁₅ = 15.1, C₂₅ = 10.4, C₃₅ = 15.0, C₄₆ = 21.8 (atoms relaxed under strains of about 2%, x along a and y in the plane of a and b). Hill's mean of those gives a bulk modulus of 114 GPa and a shear modulus of 55.6 GPa. These numbers may be far off, and don't count as results."]}, "run_times": {"this_calculation": ["The learned potential PET-OMat, finite-difference Hessian to precondition DFT's relaxation, 9 runs (20 atoms): 14 to 16 s each on 4 vCPUs (AMD EPYC), summing to 2.3 min.", "VASP, vdW-DF-cx relaxation in a fixed cell for the elastic constants, 9 runs (20 atoms, 891 k-points, spin-polarised): from 90 min (4 steps) to 5.2 h (6 steps) on 32 vCPUs, summing to 27 h.", "VASP, vdW-DF-cx single point for the elastic constants (20 atoms, 891 k-points, spin-polarised): 49 min on 32 vCPUs (AMD EPYC).", "Together these used 903 vCPU-hours."]}}